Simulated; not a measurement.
{"material": "amorphous Si₅₀B₂₂Mg₁₈Al₁₀ oxynitride with 20% N", "nominal_atomic_percent": {"Al": 3.99, "B": 8.77, "Mg": 7.17, "N": 12.03, "O": 48.12, "Si": 19.93}, "how_its_cells_were_made": "The learned potential PET-MAD-S 1.6 cooled 6 melts of about 100 atoms (starting temperature 4000 to 4400 K) at 110 to 120 K/ps, with its pressure corrected to DFT's, to 45% of their starting temperature, and then to 300 K in a few ps. VASP, in r²SCAN+rVV10 without spin, then relaxed each glass's atoms and volume at 0 K. Springs kept the hot anions from pairing. So fast a quench leaves more disorder than a real glass has, and the composition may really crystallise or unmix.", "caution": "Some of these results are doubtful; see the notes after them.", "cell": "Number 3 of 6. One cell's values scatter about the glass's.", "atoms_in_the_cell": {"Al": 4, "B": 8, "Mg": 7, "N": 12, "O": 47, "Si": 20}, "structure": {"method": "A learned potential's quench, last relaxed in r²SCAN+rVV10 by our DFT code.", "cubic_cell_side_angstrom": 10.39, "positions_angstrom": {"Al": [[3.47, 7.67, 6.01], [5.19, 5.79, 3.66], [8.5, 7.14, 7.69], [7.44, 3.21, 4.07]], "B": [[5.37, 5.02, 0.39], [6.6, 6.61, 2.12], [5.22, 1.81, 8.24], [5.92, 3.73, 1.8], [9.36, 4.95, 6.8], [4.44, 2.47, 0.1], [5.43, 5.12, 5.92], [5.1, 3.26, 3.85]], "Mg": [[8.83, 3.24, 9.54], [0.77, 9.64, 2.67], [6.39, 5.37, 8.48], [8.45, 8.92, 0.48], [9.73, 8.01, 5.24], [6.44, 0.61, 2.91], [3.89, 2.84, 6.11]], "N": [[3.76, 2.98, 3.93], [4.12, 2.25, 9.05], [2.1, 9.76, 1.11], [0.1, 4.87, 6.03], [8.3, 5.24, 7.46], [5.16, 6.6, 5.58], [6.13, 2.76, 2.84], [6.02, 5.28, 1.76], [5.86, 4.27, 4.71], [3.42, 5.58, 3.12], [5.23, 3.55, 0.57], [6.68, 6.9, 3.48]], "O": [[1.84, 2.37, 7.35], [2.89, 0.44, 3.18], [5.35, 9.4, 7.23], [10.3, 4.94, 9.62], [6.45, 9.19, 4.97], [7.42, 0.54, 6.62], [1.12, 4.25, 3.58], [4.9, 9.8, 1.79], [1.41, 7.22, 2.3], [1.89, 3.38, 9.81], [8.91, 7.28, 9.57], [7.82, 0.18, 1.59], [0.85, 8.77, 9.29], [9.04, 1.68, 8.42], [3.93, 7.47, 1.41], [2.02, 6.71, 5.65], [10.14, 1.07, 2.72], [7.5, 9.74, 8.92], [9.61, 8.44, 2.08], [1.95, 5.41, 8.09], [0.74, 10.19, 7.05], [10.2, 7.79, 7.15], [5.21, 4.51, 7.08], [5.06, 1.47, 6.92], [7.78, 4.86, 9.98], [3.87, 1.61, 0.99], [8.95, 2.57, 0.91], [0.13, 1.74, 5.36], [9.45, 5.91, 1.42], [2.22, 5.72, 0.44], [10.02, 9.74, 4.47], [6.59, 7.7, 1.16], [8.85, 4.12, 4.0], [9.99, 6.47, 3.91], [6.46, 1.72, 8.82], [8.06, 1.5, 4.24], [5.06, 5.82, 9.82], [5.11, 0.66, 4.7], [6.75, 7.37, 8.18], [2.62, 8.36, 7.41], [2.68, 0.91, 5.65], [5.11, 8.88, 9.76], [1.74, 0.83, 9.33], [9.97, 0.08, 0.33], [2.67, 4.35, 5.69], [7.99, 7.42, 5.89], [3.55, 8.91, 4.81]], "Si": [[9.03, 5.81, 10.24], [1.69, 5.4, 6.49], [9.59, 0.9, 4.29], [1.09, 8.71, 7.7], [7.73, 0.86, 8.18], [6.61, 7.58, 5.03], [2.72, 4.27, 3.97], [1.55, 4.94, 9.61], [3.56, 0.09, 4.58], [2.76, 6.44, 1.81], [1.11, 10.06, 10.23], [5.12, 8.4, 0.9], [5.96, 0.03, 6.06], [9.14, 1.1, 1.37], [10.2, 4.85, 4.32], [1.25, 1.16, 6.38], [3.4, 0.21, 1.64], [2.42, 2.18, 8.88], [6.14, 8.8, 8.52], [10.19, 7.0, 2.34]]}}, "density": {"method": "The volume that VASP's r²SCAN+rVV10 gave after the learned potential's quench.", "known_error": "It was 4% from the measured density (root mean square) in 45 oxide glasses and dense films.", "g_per_cm3": 2.73}, "thermal_conductivity": {"method": "Calculated by the harmonic theory of Allen and Feldman, in r²SCAN+rVV10 without spin, by our plane-wave PAW DFT code. That relaxed the cell's atoms again at its volume, to 0.003 eV/Å, and found its force constants by perturbation theory, at 500 eV and Γ. They were interpolated to 4×4×4 wavevectors, with the long-ranged forces of the Born charges. A mode's diffusivity sums its couplings to the others by the heat flux, and we gave that sum's delta function a Gaussian's standard deviation of 1.6 meV, which is four spacings of the lower half of the modes. The modes have Bose–Einstein statistics, and the structure is frozen at every temperature. Anharmonicity, the long free paths of sound waves, any electrons' heat and a film's interfaces are left out.", "known_error": "It usually reads low, and it failed its check on films. For about 55 bulk oxide glasses at room temperature, it gave a median 0.8 of the measured value, and 0.65 to 1.1 for eight in ten. About a quarter of those were measured as diffusivities, which we multiplied by our own heat capacities. For 19 oxide and nitride films the median was 0.8 too, but that range was 0.5 to 1.6, and it predicted the changes between one laboratory's films no better than assuming none. In–Zn and In–Ga–Zn oxides read 0.45 to 0.75, and no oxide of Hf or Zr could be checked. Other temperatures are nearly unchecked, and the cold values can be much lower still, as Si₃N₄'s was at 100 K.", "at_300_k_w_per_m_k": 0.99, "along_x_y_and_z_at_300_k_w_per_m_k": [0.93, 0.919, 1.12], "by_temperature_w_per_m_k": {"100 K": 0.447, "150 K": 0.654, "200 K": 0.802, "250 K": 0.91, "300 K": 0.99, "400 K": 1.1, "500 K": 1.17, "600 K": 1.21}}, "dielectric_response": {"method": "Perturbation theory in r²SCAN+rVV10 by our DFT code, on a shifted 2×2×2 mesh, with the ions' part from the harmonic modes at Γ. One soft mode can dominate that part in a cell.", "known_error": "These weren't themselves checked against measurements. In 356 oxide cells both constants were a median 2% above those of a method in VASP, whose static constant erred by about 25% against measured oxides. That one was 1.6 to 1.8 times too high for five of nine films with much La or Zr, and only 0.4 to 0.6 of the four highest measured constants, those of Nb₂O₅, SrTa₂O₆, LaLuO₃ and a bismuth borate.", "electronic_dielectric_constant": 2.8, "static_dielectric_constant": 7.0, "mean_born_charges_e": {"Al": 2.66, "B": 1.93, "Mg": 2.12, "N": -2.0, "O": -1.76, "Si": 3.29}}, "notes_on_the_results": {"caution": ["In this cell, as last relaxed in r²SCAN+rVV10 by our DFT code, boron has only two neighbours within 2 Å at 1 of 8 sites. The learned potential's fast quench often leaves such atoms, which a real glass needn't have. In r²SCAN+rVV10, cells with them typically have a harmonic mode at 1,800 to 2,100 cm⁻¹, which cells without them lack."]}, "run_times": ["r²SCAN+rVV10 relaxation, perturbation theory with a field and Allen–Feldman sums in our DFT code (98 atoms): 349 s on 16 vCPUs (AMD EPYC)."]}